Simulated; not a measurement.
{"formula": "Ba2CuAgAs2", "space_group": "P-6m2", "property": "effective masses", "method": {"name": "r²SCAN+rVV10 without spin–orbit coupling or phonons, as the bare bands' conductivity masses, averaged over each edge's carriers at 300 K", "program": "The DFT code and BoltzTraP2 26.3.1"}, "notes": ["A carrier's mass is the harmonic mean over directions.", "The distance to the next band is the least at one k-point, among the states within 0.1 eV of the edge.", "Spin–orbit coupling splits a degenerate valence top, and can make the holes' density-of-states mass lighter."], "caution": "Some of these results are doubtful; see the notes after them.", "structure": {"cell": {"a": 4.481, "c": 9.016}, "sites": [["Ba", "2g", 0, 0, 0.2475], ["Cu", "1c", "1/3", "2/3", 0], ["Ag", "1f", "2/3", "1/3", 0.5], ["As", "1d", "1/3", "2/3", 0.5], ["As", "1e", "2/3", "1/3", 0]], "relaxed_in": "r²SCAN+rVV10", "starting_structure": "a calculated one from the Open Quantum Materials Database"}, "values": {"electron_mass_mₑ": 0.5, "electron_masses_by_direction_mₑ": {"in the ab plane": 0.42, "along c": 0.79}, "electron_density_of_states_mass_mₑ": 1.1, "effective_density_of_conduction_states_at_300_K_per_cm3": 2.7e+19, "conduction_bottom_at": "M", "distance_to_the_next_conduction_band_eV": 0.11, "hole_mass_mₑ": 0.21, "hole_masses_by_direction_mₑ": {"in the ab plane": 0.15, "along c": 1.0}, "hole_density_of_states_mass_mₑ": 0.42, "effective_density_of_valence_states_at_300_K_per_cm3": 6.8e+18, "valence_top_at": "Γ", "distance_to_the_next_valence_band_eV": 0.0}, "ground_state": {"method": "r²SCAN+rVV10", "program": "dft", "energy_above_hull_meV_per_atom": 22, "magnetic_order": "none"}, "notes_on_the_results": {"notes": ["Two bands meet at the valence top, to within 5 meV.", "The gap of these bands, 0.15 eV, is well under HSE06's with spin–orbit coupling, 0.45, so a light band's mass is probably too light.", "The remaining notes are on the crystal's structure and ground state.", "In r²SCAN+rVV10, a gap as narrow as this crystal's is often half the real one, or less."], "on_the_method": {"known_error": "These bands' gap is far from HSE06's, which our tests don't cover, and a light band's mass can then be off by a factor of two or more."}}, "run_times": {"this_property": ["r²SCAN+rVV10 single point with band energies, 4 runs (6 atoms, 196 k-points): from 16 s (bands at 36 k-points) to 29 s (bands at 110 k-points) on 4 vCPUs (AMD EPYC), summing to 84 s.", "r²SCAN+rVV10 single point with band energies, 2 runs (6 atoms, 196 k-points, bands at 320 k-points): 13 s each on 16 vCPUs (AMD EPYC).", "BoltzTraP2, band interpolation and Boltzmann transport (6 atoms, 4 bands, 302 irreducible k-points): 19 s on 4 vCPUs (Intel Xeon).", "Together these used 14 vCPU-minutes."]}}